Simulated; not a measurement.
{"formula": "YGaO3", "space_group": "Pnma", "property": "surface energy and band edges", "of": {"face": "(1 0 0)", "termination": "2 O, with Y at 0.72 Å beneath it as cut"}, "method": {"name": "r²SCAN on a slab, with HSE06 for the band edges that are marked so", "program": "dft", "known_error": "In our tests on ten faces, ionisation energies were on average 0.4 eV off in HSE06 and 0.8 in r²SCAN, and up to 1.1 and 1.7 too low (MgO), and seven faces' affinities 0.3 and 0.4 eV off on average, and up to 0.9 and 1.2; the surface energy is untested."}, "notes": ["The band edges are the crystal's own, and leave out the face's states in the gap.", "The cut breaks 15.1 Y–O (2.30 to 2.48 Å) and 10.1 Ga–O (2.01 Å) bonds per nm², for the two new faces together.", "The slab is bare and stoichiometric. A learned potential (PET-OMat) chose its cut and starting positions, from which r²SCAN relaxed it, with its middle held. A reconstruction may have been missed.", "The remaining notes are on the crystal's structure and ground state.", "The gap in r²SCAN is typically 20 to 30% too narrow, by our tests."], "values": {"surface_energy_J_per_m2": 1.44, "ionisation_energy_eV": 7.04, "electron_affinity_eV": 2.24, "ionisation_energy_hse06_eV": 7.74, "electron_affinity_hse06_eV": 1.92, "gap_at_face_eV": 3.41, "filled_surface_states_above_valence_top_eV": 0.56, "empty_surface_states_below_conduction_bottom_eV": 0.83, "tensile_surface_stress_averaged_over_directions_N_per_m": 1.1, "outer_atoms_move_out_from_slab_middle_A": {"O": -0.21}}, "structure": {"cell": {"a": 5.535, "b": 7.547, "c": 5.256}, "sites": [["Y", "4c", 0.0671, 0.25, 0.4821], ["Ga", "4a", 0, 0, 0], ["O", "4c", 0.4651, 0.25, 0.6057], ["O", "8d", 0.197, 0.5543, 0.6952]], "relaxed_in": "r²SCAN", "starting_structure": "a calculated one from the Materials Cloud three-dimensional crystals database, as copied in the data set Massive Atomic Diversity", "slab": {"atoms": 60, "thickness_A": 16.6, "surface_cell": {"a": 5.26, "b": 7.55, "gamma": 90.0}}}, "ground_state": {"method": "r²SCAN", "program": "dft", "energy_above_hull_meV_per_atom": 31, "magnetic_order": "none"}, "run_times": {"this_property": ["The learned potential PET-OMat, first guess at the structure, which DFT may not use (20 atoms): 8 s on 4 vCPUs (AMD EPYC).", "The learned potential PET-OMat, screening and relaxations of candidate slabs, 4 runs (at most 128 atoms): from 94 s (1 face) to 12 min (13 faces) on 16 vCPUs, summing to 19 min.", "r²SCAN relaxation in a fixed cell, 6 runs (cell with vacuum): from 1.7 min (40 atoms, 12 k-points, 6 steps) to 41 min (120 atoms, 6 k-points, 20 steps) on 16 vCPUs, summing to 69 min.", "r²SCAN single point, 5 runs: from 12 s (20 atoms, 72 k-points) to 1.9 min (40 atoms, 12 k-points, cell with vacuum) on 4 vCPUs, summing to 4.2 min.", "r²SCAN single point, 7 runs (cell with vacuum): from 28 s (60 atoms, 6 k-points) to 2.9 min (120 atoms, 6 k-points) on 16 vCPUs, summing to 9.3 min.", "r²SCAN single point with band energies, 3 runs (cell with vacuum): from 1.8 min (60 atoms, 12 k-points, bands at 22 k-points) to 13 min (120 atoms, 6 k-points, bands at 17 k-points) on 16 vCPUs, summing to 27 min.", "r²SCAN single point with band energies, 2 runs (20 atoms, bands at 1 k-point): 6 s (32 k-points) and 12 s (24 k-points) on 4 vCPUs.", "HSE06 single point with band energies (20 atoms, 24 k-points, bands at 2 k-points): 57 s on 16 vCPUs (AMD EPYC).", "HSE06 single point, 2 runs (6 k-points, cell with vacuum): 4.1 min (40 atoms) and 23 min (60 atoms) on 16 vCPUs (AMD EPYC).", "HSE06 single point (80 atoms, 4 k-points, cell with vacuum): 25 min on 32 vCPUs (AMD EPYC).", "Together these used 54 vCPU-hours.", "These runs were for 3 cuts of its faces together."]}}